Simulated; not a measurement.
{"formula": "TmOI", "space_group": "P4/nmm", "property": "dielectric response", "method": {"name": "r²SCAN perturbation theory for the field, and r²SCAN+rVV10 finite displacements for the vibrations, at 0 K", "program": "our DFT code", "known_error": "In our tests against measurements, in r²SCAN, electronic permittivities of main-group and closed-shell compounds were typically 4% too high (65 crystals), and static ones under 20 were 4% off (85, mostly measured at room temperature); in oxides with 4f in the core, three electronic ones were within 7% and four static ones under 30 were 1 to 22% off."}, "notes": ["The indices and the reflectance, at normal incidence, hold well below the gap and above the vibrations, and the polarisability is by Clausius and Mossotti's relation. A single permittivity is a mean over directions, and the single index and the reflectance follow from the mean electronic permittivity. The principal indices are listed lowest first, and the birefringence is their spread.", "Tensors have x along a and y in the plane of a and b, and a Born tensor is that of the atom at its site's listed position, with a row for each direction of the field.", "The listed frequencies are harmonic, at Γ and transverse, with each degenerate set given once. Stability away from Γ wasn't calculated.", "The values leave out spin–orbit coupling.", "The remaining notes are on the crystal's structure and ground state.", "Tm is calculated as trivalent, with its 4f electrons held in the core, so their moment and levels are left out. Its PAW file is pslibrary's, regenerated with an added f projector that was set by agreement with VASP.", "Tm's empty 4f level may really lie below the conduction band, and narrow the gap.", "The gap in r²SCAN+rVV10 is usually too narrow, unless a real 4f level lies inside it.", "With spin–orbit coupling a gap in r²SCAN+rVV10 is usually too narrow, so it needn't be nearer the real one than the gap without.", "The ground state's values with spin–orbit coupling are our DFT code's without it, plus the changes that VASP finds in r²SCAN, since our DFT code can't add it with our PAW files that hold 4f electrons in the core."], "caution": "The crystal's structure or ground state is in some doubt; see the notes after the results.", "structure": {"origin_choice": 2, "cell": {"a": 3.85, "c": 9.156}, "sites": [["Tm", "2c", 0.25, 0.25, 0.1155], ["O", "2a", 0.75, 0.25, 0], ["I", "2c", 0.25, 0.25, 0.6786]], "relaxed_in": "r²SCAN+rVV10", "starting_structure": "a measured one from the Crystallography Open Database"}, "values": {"static_permittivity": 12.2, "electronic_permittivity": 4.5, "ionic_permittivity": 7.65, "refractive_index": 2.12, "principal_refractive_indices": [1.999, 2.181, 2.181], "birefringence": 0.182, "reflectance_below_the_gap": 0.129, "electronic_polarisability_Å3_per_formula_unit": 8.73, "static_permittivity_tensor": [[15.4, 0, 0], [0, 15.4, 0], [0, 0, 5.75]], "electronic_permittivity_tensor": [[4.76, 0, 0], [0, 4.76, 0], [0, 0, 4.0]], "born_charges_e": [{"site": "Tm", "mean": 3.84, "tensor": [[4.28, 0, 0], [0, 4.28, 0], [0, 0, 2.95]]}, {"site": "O", "mean": -2.65, "tensor": [[-2.87, 0, 0], [0, -2.87, 0], [0, 0, -2.21]]}, {"site": "I", "mean": -1.19, "tensor": [[-1.41, 0, 0], [0, -1.41, 0], [0, 0, -0.74]]}], "infrared_active_frequencies_cm-1": [59, 116, 381, 517], "permittivity_that_each_adds": [5.06, 0.27, 2.0, 0.31], "other_optical_frequencies_cm-1": [55, 99, 122, 182, 391, 547], "highest_polar_longitudinal_frequency_cm-1": 575}, "ground_state": {"method": "r²SCAN+rVV10", "program": "our DFT code", "energy_above_hull_meV_per_atom": 0, "magnetic_order_without_4f_moments": "none"}, "notes_on_the_results": {"notes": ["Of the 7.65 that the ions add to the mean permittivity, 5.06 comes from the vibration at 59 cm⁻¹ (kinetic energy 59% I and 39% Tm) and 2.00 from that at 381 cm⁻¹ (93% O). The polar vibrations' mean frequency, weighted by what each adds and taken over inverse squares, is 72 cm⁻¹.", "The lowest optical vibration's kinetic energy is 100% I, and the highest one's 100% O.", "The structure's symmetry forbids piezoelectricity.", "The remaining notes are on the crystal's structure and ground state.", "Learned potentials relaxed some other structures of this formula and put them higher, and DFT didn't calculate them, so one may still be lower.", "The ground state's band edges weren't searched for again with spin–orbit coupling, so its gap with that may be too wide."]}, "run_times": {"this_property": ["Our DFT code, r²SCAN+rVV10 finite-difference Γ-point phonons with their ground state (6 atoms, 72 k-points): 53 s on 16 vCPUs (AMD EPYC).", "Our DFT code, r²SCAN DFPT permittivity and Born charges with their ground state (6 atoms, 72 k-points, 480-point k-mesh for the field's response in a reduced basis, 1,536-point k-mesh for the sum of the electric susceptibility): 4.3 min on 4 vCPUs (AMD EPYC).", "Together these used 31 vCPU-minutes."]}}